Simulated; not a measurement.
{"formula": "Rb2Al2Sb3", "space_group": "C2/m", "property": "phonon spectrum", "method": {"name": "harmonic phonons by finite displacements in r²SCAN+rVV10", "program": "The DFT code for the forces and phonopy 4.13 for the interpolation, with our own scripts for the force constants and sums", "known_error": "In our tests on crystals that r²SCAN makes metals without moments, the entropy at 298 K was typically 2% from the measured one and at worst 13% too low (13 crystals), the highest optical frequency at Γ, without any longitudinal shift, typically 4% and at worst 14% (14), and the zone's boundary wasn't tested."}, "notes": ["The force constants are from frozen waves at 6 distinct wavevectors, on a superlattice that is at least 9 Å across. The softest waves were calculated again with more k-points.", "The electrons are smeared by 0.15 eV, which weakens any anomaly that comes from the Fermi surface.", "On a superlattice under 10 Å across the displacements may be off by 5% or more, since it has few of the long waves on which they rest.", "The sums over the modes are given whether or not the crystal survives to each temperature, and leave out anharmonicity, thermal expansion and the electrons' part.", "The k-points can move a metal's low modes far: in our tests a denser mesh raised one by half in one metal, and made a large imaginary one real in another.", "An instability that the Fermi surface causes between the calculated wavevectors could be missed, as could a weak one to a uniform strain.", "The Debye temperature is that of a Debye spectrum with the same mean frequency, and can lie far from the usual one, which rests on the sound waves.", "The dispersion's lines are in the reciprocal axes of the conventional cell, and run from Γ up to the wave that doubles the primitive cell. A point with * is interpolated, which is least sure for the lowest branches, and can make a real mode imaginary. On a superlattice under 10 Å across, a low mode with * can be off by half or more, as one was in our test of HfVGe.", "Wavevectors q are in the reciprocal axes of the conventional cell.", "The values leave out spin–orbit coupling."], "caution": "Some of these results are doubtful; see the notes after them.", "structure": {"cell": {"a": 19.373, "b": 4.554, "c": 13.073, "beta": 124.67}, "sites": [["Rb", "4i", 0.1254, 0, 0.4792], ["Rb", "4i", 0.235, 0, 0.8454], ["Al", "4i", 0.0772, 0, 0.1362], ["Al", "4i", 0.4794, 0, 0.2089], ["Sb", "4i", 0.0894, 0, 0.9376], ["Sb", "4i", 0.3605, 0, 0.7265], ["Sb", "4i", 0.4357, 0, 0.3709]], "relaxed_in": "r²SCAN+rVV10", "starting_structure": "a calculated one from the Alexandria database"}, "values": {"has_imaginary_modes": false, "highest_frequency_cm-1": 307, "optical_frequencies_at_gamma_cm-1": [32, 34, 50, 50, 55, 57, 59, 61, 63, 65, 70, 74, 77, 80, 81, 82, 83, 84, 88, 97, 99, 99, 105, 129, 130, 131, 165, 210, 222, 227, 230, 252, 254, 256, 264, 265, 282, 287, 306], "frequencies_at_zone_boundary_cm-1": {"q = (1, 0, 1/2)": [17, 18, 32, 33, 47, 51, 52, 54, 57, 59, 61, 64, 64, 67, 71, 72, 74, 77, 80, 81, 82, 86, 91, 102, 106, 115, 122, 131, 134, 165, 210, 221, 228, 228, 250, 252, 254, 263, 267, 279, 290, 304], "q = (1, 0, 0)": [18, 25, 30, 38, 41, 45, 46, 47, 49, 61, 63, 64, 67, 71, 73, 75, 79, 80, 83, 83, 85, 88, 91, 93, 103, 110, 126, 131, 135, 165, 210, 222, 227, 230, 250, 252, 254, 264, 265, 280, 289, 304], "q = (0, 0, 1/2)": [21, 27, 29, 33, 38, 44, 45, 47, 57, 63, 64, 64, 65, 69, 71, 71, 76, 79, 83, 84, 85, 90, 92, 93, 106, 113, 126, 130, 132, 165, 210, 221, 228, 228, 250, 252, 254, 264, 266, 278, 290, 305], "q = (1/2, 1/2, 1/2)": [33, 41, 46, 52, 53, 57, 61, 61, 67, 68, 69, 71, 76, 77, 78, 80, 84, 87, 90, 93, 97, 97, 100, 109, 109, 120, 129, 130, 133, 163, 200, 210, 234, 234, 241, 247, 257, 264, 286, 290, 303, 306], "q = (1/2, 1/2, 0)": [36, 40, 47, 48, 53, 58, 58, 62, 64, 66, 69, 71, 74, 78, 80, 84, 89, 90, 91, 93, 95, 99, 99, 102, 109, 120, 130, 131, 132, 162, 200, 210, 232, 235, 241, 247, 257, 262, 288, 289, 302, 307]}, "dispersion_cm-1": {"(ζ, 0, 0)": {"ζ = 0": [0, 0, 0, 32, 34, 50, 50, 55, 57, 59, 61, 63, 65, 70, 74, 77, 80, 81, 82, 83, 84, 88, 97, 99, 99, 105, 129, 130, 131, 165, 210, 222, 227, 230, 252, 254, 256, 264, 265, 282, 287, 306], "ζ = 1/2*": [15, 19, 24, 31, 40, 45, 47, 49, 56, 57, 63, 65, 67, 72, 73, 76, 79, 81, 81, 85, 85, 87, 93, 97, 101, 107, 127, 131, 133, 165, 210, 222, 227, 230, 252, 253, 254, 264, 265, 281, 288, 305], "ζ = 1": [18, 25, 30, 38, 41, 45, 46, 47, 49, 61, 63, 64, 67, 71, 73, 75, 79, 80, 83, 83, 85, 88, 91, 93, 103, 110, 126, 131, 135, 165, 210, 222, 227, 230, 250, 252, 254, 264, 265, 280, 289, 304]}, "(0, ζ, 0)": {"ζ = 0": [0, 0, 0, 32, 34, 50, 50, 55, 57, 59, 61, 63, 65, 70, 74, 77, 80, 81, 82, 83, 84, 88, 97, 99, 99, 105, 129, 130, 131, 165, 210, 222, 227, 230, 252, 254, 256, 264, 265, 282, 287, 306], "ζ = 1/2*": [34, 39, 47, 52, 54, 57, 60, 60, 65, 66, 68, 73, 74, 78, 80, 81, 91, 91, 92, 93, 97, 97, 99, 102, 108, 120, 131, 131, 132, 162, 200, 210, 232, 235, 241, 247, 257, 262, 288, 289, 302, 307], "ζ = 1": [18, 25, 30, 38, 41, 45, 46, 47, 49, 61, 63, 64, 67, 71, 73, 75, 79, 80, 83, 83, 85, 88, 91, 93, 103, 110, 126, 131, 135, 165, 210, 222, 227, 230, 250, 252, 254, 264, 265, 280, 289, 304]}, "(0, 0, ζ)": {"ζ = 0": [0, 0, 0, 32, 34, 50, 50, 55, 57, 59, 61, 63, 65, 70, 74, 77, 80, 81, 82, 83, 84, 88, 97, 99, 99, 105, 129, 130, 131, 165, 210, 222, 227, 230, 252, 254, 256, 264, 265, 282, 287, 306], "ζ = 1/4*": [15, 16, 25, 29, 36, 43, 47, 55, 60, 60, 62, 65, 65, 70, 72, 73, 78, 82, 83, 84, 84, 85, 94, 97, 103, 110, 127, 130, 132, 165, 210, 221, 227, 229, 252, 253, 254, 264, 265, 280, 289, 306], "ζ = 1/2": [21, 27, 29, 33, 38, 44, 45, 47, 57, 63, 64, 64, 65, 69, 71, 71, 76, 79, 83, 84, 85, 90, 92, 93, 106, 113, 126, 130, 132, 165, 210, 221, 228, 228, 250, 252, 254, 264, 266, 278, 290, 305]}}, "density_of_states": {"bin_width_cm-1": 20, "percent_of_modes": [1, 6, 12, 19, 16, 7, 7, 0, 2, 0, 5, 5, 8, 3, 5, 3]}, "mean_frequency_cm-1": 130, "mean_frequency_by_element_cm-1": {"Rb": 73, "Al": 234, "Sb": 99}, "debye_temperature_of_the_mean_frequency_K": 250, "widest_gap_cm-1": 35, "branch_groups": [{"branches": 29, "range_cm-1": [0, 135], "kinetic_energy_percent": {"Sb": 54, "Rb": 41}}, {"branches": 1, "range_cm-1": [162, 165], "kinetic_energy_percent": {"Sb": 96}}, {"branches": 12, "range_cm-1": [200, 307], "kinetic_energy_percent": {"Al": 89, "Sb": 11}}], "zero_point_energy_meV_per_atom": 24.2, "vibrational_free_energy_meV_per_atom": {"50 K": 23, "100 K": 15, "200 K": -12, "298 K": -51, "600 K": -214, "1000 K": -489}, "vibrational_entropy_J_per_K_mol_atoms": {"50 K": 8.3, "100 K": 18.9, "200 K": 33.3, "298 K": 42.6, "600 K": 59.6, "1000 K": 72.3}, "isochoric_heat_capacity_J_per_K_mol_atoms": {"50 K": 11.9, "100 K": 18.4, "200 K": 22.7, "298 K": 23.8, "600 K": 24.7, "1000 K": 24.8}, "isochoric_specific_heat_at_298_K_J_per_g_K": 0.283, "mean_on_site_force_constant_N_per_m": {"Rb": 30, "Al": 94, "Sb": 93}, "rms_displacement_along_one_axis_at_298_K_Å": {"Rb": 0.157, "Al": 0.127, "Sb": 0.133}, "rms_displacement_along_one_axis_at_0_K_Å": {"Rb": 0.055, "Al": 0.058, "Sb": 0.044}, "rms_displacement_by_axis_at_298_K_Å": {"Rb": {"a": 0.15, "b": 0.168, "c": 0.144}, "Al": {"a": 0.122, "b": 0.135, "c": 0.116}, "Sb": {"a": 0.114, "b": 0.161, "c": 0.114}}}, "ground_state": {"method": "r²SCAN+rVV10", "program": "dft", "energy_above_hull_meV_per_atom": 56, "magnetic_order": "none"}, "notes_on_the_results": {"notes": ["The zone's boundary is listed only where a wave doubles the cell. The softest mode there has 64% of its kinetic energy on Sb and 34% on Rb, and moves the atoms mostly along b. Sb moves furthest.", "It's calculated as a metal, without LO–TO splitting, so if the real crystal has a gap, the top of each band of modes may be too low."]}, "run_times": {"this_property": ["r²SCAN+rVV10 single point, 164 runs: from 16 s (14 atoms, 96 k-points) to 3.7 min (28 atoms, 128 k-points) on 16 vCPUs, summing to 3.7 h.", "phonopy, phonon spectrum and thermal properties from given force constants (14 atoms): 3 s on 4 vCPUs (AMD EPYC).", "phonopy, phonon density of states from given force constants (14 atoms): 2 s on 4 vCPUs (AMD EPYC).", "phonopy, phonon dispersion from given force constants (14 atoms): 2 s on 4 vCPUs (AMD EPYC).", "Together these used 59 vCPU-hours."]}}